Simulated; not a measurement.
{"formula": "Cr3NiAs4", "space_group": "P2/m", "property": "Bader charges", "method": {"name": "r²SCAN, with Bader's analysis of the density", "program": "our DFT code", "known_error": "In our tests on over 100 crystals, our DFT code's and VASP's mean charges of an element differed by 0.01 e in the median, and by about 0.3 e at most, in perchlorates, where our DFT code's match a calculation with all the electrons."}, "notes": ["Sites are numbered by element in the order of the structure's list, and are given only where an element's atoms differ by 0.05 e or more.", "A Bader charge is not an oxidation state: in a salt it's usually smaller, and in an alloy it also counts how the atoms share the space.", "Our own script averages the atoms' charges, and gives any maximum of the density on a bond between two like atoms of a non-metal or metalloid to those atoms.", "Electrons between the atoms, as in an electride, count as an atom's unless the density has a maximum there.", "The remaining notes are on the crystal's structure and ground state.", "r²SCAN puts the magnetic metals Cr, Fe and Co too low in energy beside many of their compounds, so one that has been made can seem unstable, most of all where that element is among its competing phases.", "r²SCAN can give a metal moments that are too large, or that the real one lacks, and can choose the wrong order.", "r²SCAN's large moments on Cr made several metals' volumes over 5% too large in our tests."], "values": {"mean_charges_e": {"Cr": 0.96, "Ni": 0.23, "As": -0.78}, "charges_of_unlike_sites_e": {"Cr1": 0.93, "Cr2": 0.93, "Cr3": 1.0, "As1": -0.71, "As2": -0.84}, "mean_basin_volumes_Å3": {"Cr": 11.0, "Ni": 11.5, "As": 21.3}}, "structure": {"cell": {"a": 5.379, "b": 3.711, "c": 6.485, "beta": 90.07}, "sites": [["Cr", "1a", 0, 0, 0], ["Cr", "1d", 0.5, 0, 0], ["Cr", "1f", 0, 0.5, 0.5], ["Ni", "1h", 0.5, 0.5, 0.5], ["As", "2m", 0.2678, 0, 0.3367], ["As", "2n", 0.2553, 0.5, 0.8296]], "relaxed_in": "r²SCAN", "starting_structure": "a calculated one, made by putting other elements into a structure from the Materials Project or the Crystallography Open Database and relaxing it with the learned potential PET-OMat"}, "ground_state": {"method": "r²SCAN", "program": "our DFT code", "energy_above_hull_meV_per_atom": 35, "magnetic_order": "ferrimagnetic"}, "notes_on_the_results": {"notes": ["The remaining notes are on the crystal's structure and ground state.", "The crystal's relaxation began in space group Pm with 8 atoms in the primitive cell, and ended within 0.03 Å of the higher symmetry of space group P2/m."]}, "run_times": {"this_property": ["Our DFT code, r²SCAN single point with Bader charges (8 atoms, 672 k-points, spin-polarised): 49 s on 16 vCPUs (AMD EPYC)."]}}